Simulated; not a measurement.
{"formula": "TiV2Ru3", "space_group": "P4/mmm", "property": "orbital make-up of the electronic states", "method": {"name": "r²SCAN, with Löwdin's projections of the states", "program": "our DFT code", "known_error": "In our tests on 61 crystals, our DFT code and VASP agreed within 0.05 eV on a centre and 1 point on a share nine times in ten, but another choice of orbitals often changes a share by 10 to 60% of itself, and typically moves a centre by 0.1 eV, or by 0.3 for an early metal's d and 0.7 for a metal's p."}, "notes": ["Our DFT code projects the states on free atoms' orbitals, made orthogonal by Löwdin's method, and our own script averages over energy, so counts and shares are approximate.", "A shell's centre is the mean energy of the middle 80% of its filled states, over all its element's atoms, and its marks are the means around their 10% and 90% points. Its count includes its share of the bonds, so a formally empty shell has one too.", "Energies are from the Fermi level, and states are counted down to −12 eV, or −17 for Ti 3d and V 3d. A shell may have gaps between its marks, so its centre is a mean and needn't be a level. Weight in a distant band can pull a mark far out, and the centre too.", "Densities of states are of both spins, and are converged to about 5%, except beside narrow peaks and in dips. Those at the Fermi level are averaged over about 0.1 eV, so beside a steep edge they take in its tail.", "The rest of the states lies in shells that aren't named, such as most elements' outer s, or in no orbital, as between the atoms. Most metals' empty p shells aren't projected on, so their neighbours' counts and shares take in part of that weight.", "The remaining notes are on the crystal's structure and ground state.", "r²SCAN can give a metal moments that are too large, or that the real one lacks, and can choose the wrong order."], "caution": "The crystal's structure or ground state is in some doubt; see the notes after the results.", "values": {"filled_shells": {"Ti 3d": {"electrons_per_atom": 2.8, "centre_eV": -3.0, "lower_mark_eV": -4.9, "upper_mark_eV": -1.0}, "V 3d": {"electrons_per_atom": 3.8, "centre_eV": -2.75, "lower_mark_eV": -5.0, "upper_mark_eV": -0.4}, "Ru 4d": {"electrons_per_atom": 7.3, "centre_eV": -3.47, "lower_mark_eV": -5.1, "upper_mark_eV": -1.7}}, "states_at_the_fermi_level_per_eV_per_atom": 0.71, "mean_states_per_eV_per_atom_in_ranges_from_the_fermi_level": {"−1.5 to 0 eV": 0.48, "−0.3 to 0 eV": 0.59, "0 to 0.3 eV": 1.0, "0 to 1.5 eV": 1.76}, "shares_at_the_fermi_level_percent": {"V 3d": 58, "Ru 4d": 25, "Ti 3d": 10, "the rest": 6}, "states_at_the_fermi_level_per_eV_per_atom_of_its_element": {"Ti 3d": 0.44, "V 3d": 1.24, "Ru 4d": 0.35}}, "structure": {"cell": {"a": 3.027, "c": 9.011}, "sites": [["Ti", "1a", 0, 0, 0], ["V", "2g", 0, 0, 0.3371], ["Ru", "1d", 0.5, 0.5, 0.5], ["Ru", "2h", 0.5, 0.5, 0.1708]], "relaxed_in": "r²SCAN", "starting_structure": "a calculated one from the Alexandria database"}, "ground_state": {"method": "r²SCAN", "program": "our DFT code", "energy_above_hull_meV_per_atom": 30, "magnetic_order": "ferromagnetic"}, "notes_on_the_results": {"notes": ["Within 1.5 eV of the Fermi level the density of states, per eV and atom and averaged over about 0.1 eV, is highest (2.33) at +0.85 eV. Within 1.5 eV of the Fermi level it is lowest (0.30) at −0.75 eV.", "The remaining notes are on the crystal's structure and ground state.", "A distortion to a lower symmetry strains the crystal by up to 0.5% and shifts atoms by up to 0.09 Å, which is averaged out in the structure that is given."]}, "run_times": {"this_property": ["Our DFT code, r²SCAN single point with density of states (12 atoms, 432 k-points, 3,168-point k-mesh for the density of states, spin-polarised): 17 min on 4 vCPUs (Intel Xeon)."]}}